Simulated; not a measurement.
{"formula": "Na4CdU3N8", "space_group": "R-3m", "property": "point defect", "of": {"defect": "Na vacancy", "site": ["Na", "9e", 0.5, 0, 0]}, "method": {"name": "r²SCAN supercell at one k-point, searched from several starting structures in PBEsol, corrected for its size, and set against HSE06's band edges", "program": "VASP 6.6.1, with our DFT code for the band edges and the permittivity, and pydefect 0.10.1 for the correction"}, "notes": ["The remaining notes are on the crystal's structure and ground state.", "One of its competing phases is an azide, and r²SCAN makes azides too stable beside N₂. So an azide can seem stable though the real one would release energy by giving off N₂.", "In our tests against measurement, r²SCAN bound U₂N₃ too strongly, by 0.12 to 0.15 eV per atom, though it had UN's formation energy right.", "With spin–orbit coupling a gap in r²SCAN is usually too narrow, so it needn't be nearer the real one than the gap without."], "caution": "Some of these results are doubtful; see the notes after them.", "structure": {"cell": {"a": 6.901, "c": 16.82}, "sites": [["Na", "3a", 0, 0, 0], ["Na", "9e", 0.5, 0, 0], ["Cd", "3b", 0, 0, 0.5], ["U", "9d", 0.5, 0, 0.5], ["N", "6c", 0, 0, 0.23], ["N", "18h", 0.1482, 0.8518, 0.1037]], "relaxed_in": "r²SCAN", "starting_structure": "a calculated one from the Alexandria database"}, "values": {"host_band_gap_eV": 2.27, "stable_charges": null, "transition_levels": [{"charges": "+3/+2", "above_valence_band_eV": 0.04, "below_conduction_band_eV": 2.24}, {"charges": "+2/+1", "above_valence_band_eV": null, "below_conduction_band_eV": null}, {"charges": "+1/-1", "above_valence_band_eV": null, "below_conduction_band_eV": null}], "formation_energy_with_fermi_level_at_valence_band_top_eV": {"+3": 2.15, "+2": 2.18, "+1": null, "-1": 2.58}, "formation_energy_with_fermi_level_in_mid_gap_eV": 1.44, "growth_for_these_energies": {"chemical_potentials_from_elements_at_0_K_eV": {"Na": -0.3}, "in_equilibrium_with": ["the phases into which the crystal would decompose, in its place", "solid NaCd₂ (structure by analogy)", "solid Na₂Cd₁₁ from the Materials Project", "solid NaN₃ from the Materials Project"]}, "unpaired_electrons": {"+3": 0, "+2": 1, "+1": 0, "-1": 0}}, "ground_state": {"method": "r²SCAN", "program": "our DFT code", "energy_above_hull_meV_per_atom": 27, "magnetic_order": "none"}, "notes_on_the_results": {"notes": ["Charges from +3 to −1 were calculated, in a supercell of 64 atoms whose images lie 9.7 Å apart. There, at one mean-value k-point, away from Γ, VASP relaxed 15 defect structures with PBEsol, and then, with r²SCAN, the best at each charge that the defect held. A relaxation stops, often at its first step in the second functional, once it is predicted to gain under 4 meV more in the first or 8 meV in the second, and that gain is counted. One that runs out of steps may have up to 50 meV left. The size correction (after Kumagai and Oba) uses a static permittivity of 9 to 30 by axis. Of two sites it is on the one that is lowest at a charge of −1, by 0.73 eV in PBEsol. Its other charges were started only there, and on another site its levels may differ.", "Aligned by the mean electrostatic potential, HSE06's valence-band top lies 0.42 eV below r²SCAN's, and its conduction-band bottom 0.75 eV above r²SCAN's, whose gap is 1.10 eV with the supercell's settings. These values leave out spin–orbit coupling, which narrows the ground state's gap by 0.21 eV. Unless it is said below, a deep level stays put while those edges move, so its depth changes by that edge's shift.", "At a charge of −1, its 6 nearest N (at first 2.64 to 2.74 Å away) move about 0.1 Å outwards. At a charge of +2, with one unpaired electron and 77% of the atoms' spin on two N and one U, one N atom nearby moves 2.5 Å, into the empty site, and then has 1 N at 1.27 Å. At a charge of +3, one N atom nearby moves 2.4 Å, into the empty site, and then has 1 N at 1.22 Å.", "By these energies the crystal can't form from N₂ at 1000 K and 1 bar (−1.03 eV for N), so, of the growths that its competing phases allow, the one that needs the least of that gas is taken, whether or not it is the best. These energies put the crystal 27 meV per atom above its competing phases of other formulas, which is within the functional's error, so it is taken as level with them, which narrows the chemical potentials' range or fixes them.", "Much of the conduction-band bottom lies on U, whose 5f levels r²SCAN misplaces, so the defect's levels are less sure than usual. That near the valence-band top, and at so high a charge, (+3/+2) may not lie in the gap at all, given the error of the correction for the cell's size.", "The closed shell at a charge of +1 came out unstable beside a stable open one, from whose structure it wasn't started. So a lower form or spin of it may have been missed, and its energy and levels aren't settled. With the Fermi level at the valence-band top, Cd on Na's site and a distant vacancy of Cd together cost 1.1 eV less, so there this vacancy may turn into such a pair.", "These numbers aren't settled, and are only for information. The charges that came out stable are +3, +2 and −1. With the Fermi level at the valence-band top, the formation energy came out at 2.60 eV at a charge of +1. Counted from the valence-band top, the runs put the level (+2/−1) at 0.13 eV.", "The level (+3/+2) lies inside r²SCAN's own valence band, and would leave the gap if it moved with that edge to HSE06's. Its structure at a charge of +1 isn't described here, and may differ by bonds that are broken or made. Only the nearest neighbours are listed, so longer bonds may be left out.", "The remaining notes are on the crystal's structure and ground state.", "At its size, the gap in r²SCAN is typically 20 to 40% too narrow, by our tests, and can be under half the real one."], "on_the_method": {"known_error": "This sort of defect wasn't checked systematically, but donors' levels deeper than 0.1 eV were 0.4 eV from measured ones on average, and anion vacancies' 0.6 eV; formation energies were 0.5 eV off for Schottky and Frenkel pairs, nearly all in halides, and a like calculation of neutral oxygen vacancies was 0.8 eV off."}}, "run_times": {"this_property": ["Our DFT code, r²SCAN single point (16 atoms, 50 k-points): 9 s on 4 vCPUs (Intel Xeon).", "Our DFT code, HSE06 single point (16 atoms, 4×4×4 k-mesh): 36 s on 16 vCPUs (Intel Xeon).", "Our DFT code, r²SCAN single point with band energies (16 atoms, 108 k-points, bands at 4 k-points): 18 s on 4 vCPUs (Intel Xeon).", "Our DFT code, r²SCAN DFPT Γ-point phonons, permittivity and Born charges with their ground state (16 atoms, 98 k-points, 256-point k-mesh for the field's response in a reduced basis): 19 min on 16 vCPUs (Intel Xeon).", "pydefect, finite-size charge corrections, 17 runs: 2 to 4 s each on 4 vCPUs, summing to 42 s.", "Its runs, timed or not, include those on the perfect crystal, and any on an element, but not those behind its hull of competing phases."]}}